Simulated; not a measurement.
{"formula": "La2IrBr", "space_group": "R-3m", "property": "orbital make-up of the electronic states", "method": {"name": "r²SCAN+rVV10, with Löwdin's projections of the states", "program": "our DFT code", "known_error": "In our tests on 61 crystals, our DFT code and VASP agreed within 0.05 eV on a centre and 1 point on a share nine times in ten, but another choice of orbitals often changes a share by 10 to 60% of itself, and typically moves a centre by 0.1 eV, or by 0.3 for an early metal's d and 0.7 for a metal's p."}, "notes": ["Our DFT code projects the states on free atoms' orbitals, made orthogonal by Löwdin's method, and our own script averages over energy, so counts and shares are approximate.", "A shell's centre is the mean energy of the middle 80% of its filled states, over all its element's atoms, and its marks are the means around their 10% and 90% points. Its count includes its share of the bonds, so a formally empty shell has one too.", "Energies are from the Fermi level, and states are counted down to −12 eV, or −17 for La 5d and Br 4p. A shell may have gaps between its marks, so its centre is a mean and needn't be a level. Weight in a distant band can pull a mark far out, and the centre too.", "Densities of states are of both spins, and are converged to about 5%, except beside narrow peaks and in dips. Those at the Fermi level are averaged over about 0.1 eV, so beside a steep edge they take in its tail.", "The rest of the states lies in shells that aren't named, such as most elements' outer s, or in no orbital, as between the atoms. Most metals' empty p shells aren't projected on, so their neighbours' counts and shares take in part of that weight.", "The d shell of La is wide enough to take in part of the neighbours' states, so its weight in the filled states and at the Fermi level can be too high.", "The f shell of La is empty in the free atom, so its count is mixed in from other states, and its weight in the filled states and at the Fermi level depends much on the projection.", "These states are calculated without spin–orbit coupling, which would split Br 4p and Ir 5d."], "structure": {"cell": {"a": 4.172, "c": 23.392}, "sites": [["La", "6c", 0, 0, 0.2674], ["Ir", "3a", 0, 0, 0], ["Br", "3b", 0, 0, 0.5]], "relaxed_in": "r²SCAN+rVV10", "starting_structure": "a calculated one from the Alexandria database"}, "values": {"filled_shells": {"La 5d": {"electrons_per_atom": 2.0, "centre_eV": -2.59, "lower_mark_eV": -5.3, "upper_mark_eV": -0.4}, "La 4f": {"electrons_per_atom": 0.2, "centre_eV": -2.6, "lower_mark_eV": -4.0, "upper_mark_eV": -0.6}, "Ir 5d": {"electrons_per_atom": 8.0, "centre_eV": -2.86, "lower_mark_eV": -3.6, "upper_mark_eV": -2.4}, "Br 4p": {"electrons_per_atom": 5.4, "centre_eV": -5.72, "lower_mark_eV": -6.2, "upper_mark_eV": -4.8}}, "states_at_the_fermi_level_per_eV_per_atom": 0.33, "mean_states_per_eV_per_atom_in_ranges_from_the_fermi_level": {"−1.5 to 0 eV": 0.33, "−0.3 to 0 eV": 0.28, "0 to 0.3 eV": 0.54, "0 to 1.5 eV": 0.81}, "shares_at_the_fermi_level_percent": {"La 5d": 65, "La 4f": 7, "Ir 5d": 3, "Br 4p": 1, "the rest": 23}, "states_at_the_fermi_level_per_eV_per_atom_of_its_element": {"La 5d": 0.43, "La 4f": 0.048, "Ir 5d": 0.046, "Br 4p": 0.017}}, "ground_state": {"method": "r²SCAN+rVV10", "program": "our DFT code", "energy_above_hull_meV_per_atom": 0, "magnetic_order": "none"}, "notes_on_the_results": {"notes": ["Within 1.5 eV of the Fermi level the density of states, per eV and atom and averaged over about 0.1 eV, is highest (1.54) at +1.00 eV. It stays above half of that from +0.83 to +1.18 eV. Within 1.5 eV of the Fermi level it is lowest (0.037) at the lower end of that range."]}, "run_times": {"this_property": ["Our DFT code, r²SCAN+rVV10 single point with density of states (4 atoms, 10×10×10 k-mesh, 18×18×18 k-mesh for the density of states): 22 s on 16 vCPUs (Intel Xeon)."]}}